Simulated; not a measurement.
{"formula": "CaFe3O5", "space_group": "Cmcm", "property": "surface energy and band edges", "of": {"face": "(1 3 1)", "termination": "Ca0.5O (out of CaFeO2), with 0.5 Fe (out of FeO) at 0.17 Å, half a plane of FeO2 at 0.37 Å, Fe0.5O (out of FeO) at 0.55 Å, Ca0.5FeO (out of CaFeO2) at 0.76 Å and O at 1.26 Å beneath it as cut"}, "method": {"name": "r²SCAN+U (U = 2.5 eV on Fe) on a slab", "program": "dft"}, "notes": ["The cut isn't flat, but goes round some atoms.", "The cut breaks 14.9 Fe–O (1.91 to 2.25 Å) and 8.0 Ca–O (2.30 to 2.81 Å) bonds per nm², for the two new faces together.", "In the slab, the orbitals that have a U started from the crystal's own filling. The free atoms were slightly shaken. The outer ions' other fillings weren't searched, and one may lie lower.", "The slab is bare and stoichiometric. A learned potential (PET-OMat) chose its cut and starting positions, from which r²SCAN+U relaxed it.", "The remaining notes are on the crystal's structure and ground state.", "In our tests on oxides, the gap in r²SCAN with a U missed measured ones by 0.5 eV on average, and was about as often too wide as too narrow.", "r²SCAN+U can choose the wrong magnetic order, or give one to a crystal that really has none."], "caution": "Some of these results are doubtful; see the notes after them.", "structure": {"cell": {"a": 3.032, "b": 10.109, "c": 12.585}, "sites": [["Ca", "4c", 0, 0.4784, 0.25], ["Fe", "4a", 0, 0, 0], ["Fe", "8f", 0, 0.2669, 0.6101], ["O", "4c", 0, 0.8074, 0.25], ["O", "8f", 0, 0.0969, 0.1357], ["O", "8f", 0, 0.3486, 0.0529]], "relaxed_in": "r²SCAN+U (U = 2.5 eV on Fe)", "starting_structure": "a measured one from the Crystallography Open Database", "slab": {"atoms": 180, "thickness_A": 11.1, "surface_cell": {"a": 6.8, "b": 25.72, "gamma": 83.9}}}, "values": {"surface_energy_J_per_m2": null, "ionisation_energy_eV": null, "electron_affinity_eV": null}, "ground_state": {"method": "r²SCAN+U", "program": "dft", "energy_above_hull_meV_per_atom": 0, "magnetic_order": "antiferromagnetic"}, "notes_on_the_results": {"notes": ["The slab, or the cell that it's set against, may not have kept the crystal's state of spins and orbitals. So its figures are unreliable, and none is given as a value.", "The remaining notes are on the crystal's structure and ground state.", "The lowest calculated mixture of competing phases rests on the fitted energy of Fe, with which that metal's compounds are usually off by 0.1 eV for each of its atoms, and seldom by over 0.3. Alloys and other metal-rich compounds of Fe are left out in r²SCAN+U, and one of them might lower the mixture.", "In its magnetic order, a distortion shifts atoms by up to 0.01 Å, which is averaged out in the structure that is given."], "on_the_method": {"known_error": "None applies, since it gives no value."}}, "run_times": {"this_property": ["The learned potential PET-OMat, first guess at the structure, which DFT may not use (36 atoms): 8 s on 4 vCPUs (Intel Xeon).", "The learned potential PET-OMat, screening and relaxations of candidate slabs, 5 runs: from 11 s (at most 96 atoms) to 9.6 min (at most 200 atoms, 11 faces) on 16 vCPUs (AMD EPYC), summing to 19 min.", "r²SCAN+U relaxation in a fixed cell, 9 runs (spin-polarised): from 34 s (36 atoms, 12 k-points, cell with vacuum, 6 steps) to 8.5 min (180 atoms, 6 k-points, cell with vacuum, 6 steps) on 16 vCPUs, summing to 28 min.", "r²SCAN+U relaxation in a fixed cell, 3 runs (3 k-points, spin-polarised, cell with vacuum): from 26 min to 48 min (both of those: 180 atoms, 8 steps) on 32 vCPUs (Intel Xeon), summing to 1.9 h.", "r²SCAN+U single point, 16 runs (spin-polarised): from 10 s (36 atoms, 6 k-points, cell with vacuum) to 9.3 min (180 atoms, 3 k-points, cell with vacuum) on 16 vCPUs, summing to 46 min.", "r²SCAN+U single point with band energies, 4 runs (spin-polarised): from 16 s (36 atoms, 18 k-points, bands at 1 k-point) to 15 min (180 atoms, 6 k-points, bands at 17 k-points, cell with vacuum) on 16 vCPUs, summing to 33 min.", "r²SCAN+U single point with band energies (288 atoms, 3 k-points, bands at 11 k-points, spin-polarised, cell with vacuum): 32 min on 32 vCPUs (Intel Xeon).", "HSE06 single point with band energies, 2 runs (36 atoms, 18 k-points, bands at 2 k-points, spin-polarised): 43 s to 1.9 min each on 16 vCPUs.", "PBEsol+U single point, 2 runs (36 atoms, 10 k-points, spin-polarised): 25 to 44 s each on 4 vCPUs (Intel Xeon).", "PBEsol+U search for the lowest filling of the orbitals (36 atoms, 10 k-points, spin-polarised, light settings): 3.9 min on 4 vCPUs (Intel Xeon).", "HSE06 single point (108 atoms, 2 k-points, spin-polarised, cell with vacuum): 3.4 h on 32 vCPUs (Intel Xeon).", "HSE06 single point, 2 runs (36 atoms, 6 k-points, spin-polarised, cell with vacuum): 28 to 58 min each on 16 vCPUs (Intel Xeon).", "HSE06 single point, with its SCF unconverged (36 atoms, 6 k-points, spin-polarised, cell with vacuum): 7.0 min on 16 vCPUs (Intel Xeon).", "Together these used 246 vCPU-hours.", "These runs were for 5 cuts of its faces together."]}}